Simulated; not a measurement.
{"formula": "Gd2BiI2", "space_group": "P-3m1", "property": "relaxed structure and formation energy", "method": {"name": "r²SCAN+rVV10", "program": "our DFT code", "known_error": "On layered crystals in our tests, it missed measured formation enthalpies by 0.08 eV per atom and volumes by 1.9% on average. Its competing phases and elements may have used any of our builds. Put on one zero, their energies agreed within 0.13 meV per atom in nine of ten, but about one magnetic run in fifty ended in another state."}, "notes": ["The values with spin–orbit coupling rest on a further run, with no atom moved and the spins started along c. All the others leave it out. In our tests on six compounds, our DFT code and VASP differed by 0.01 eV per atom on average in the coupling's effect on the formation energy.", "The hull is built from a list of measured and predicted phases of these elements, in the same method. Most of those were relaxed by a learned potential and then loosely by DFT, which in a few left the potential's cell as it was.", "Without spin–orbit coupling, which lowers free atoms of Tl, Pb, Bi and Po, the cohesive energy is too high.", "The states at the Fermi level are averaged over about 0.1 eV.", "Our list of phases has no other structure of this formula, so none was compared.", "Without a U, r²SCAN+rVV10 can turn an insulating oxide or halide with moments into a metal."], "caution": "Some of these results are doubtful; see the notes after them.", "structure": {"cell": {"a": 4.39, "c": 10.786}, "sites": [["Gd", "2d", "1/3", "2/3", 0.1643], ["Bi", "1a", 0, 0, 0], ["I", "2d", "1/3", "2/3", 0.6577]], "relaxed_in": "r²SCAN+rVV10", "before_relaxation": {"source": "a calculated one from the Alexandria database", "space_group": "P-3m1", "cell": {"a": 4.467, "c": 11.417}, "sites": [["Gd", "2d", "1/3", "2/3", 0.1564], ["Bi", "1a", 0, 0, 0], ["I", "2d", "1/3", "2/3", 0.6757]]}}, "values": {"formation_energy_eV_per_atom": -1.345, "energy_above_hull_meV_per_atom": 15, "cohesive_energy_eV_per_atom": 4.15, "band_gap_eV": 0.0, "states_at_fermi_level_per_eV_per_atom": 0.39, "unenhanced_sommerfeld_coefficient_mJ_per_K2_per_mol_of_atoms": 0.91, "density_g_per_cm3": 7.17, "volume_Å3_per_atom": 36.01, "magnetic_order": "antiferromagnetic", "kind_of_order_is_decided_in_this_method": true, "net_moment_μB_per_formula_unit": 0.0, "formation_energy_with_spin_orbit_eV_per_atom": -1.326, "band_gap_with_spin_orbit_eV": 0.0, "states_at_fermi_level_with_spin_orbit_per_eV_per_atom": 0.42, "dimensions_of_bonding": 2, "is_polar": false, "nearest_neighbours_Å": {"Gd–Bi": 3.09, "Gd–I": 3.18}, "neighbours": {"Gd": "3 Bi at 3.09 Å and 3 I at 3.18 Å", "Bi": "6 Gd at 3.09 Å [octahedron]", "I": "3 Gd at 3.18 Å"}, "lowest_mixture_of_other_formulas": [{"formula": "GdI2", "space_group": "R3m", "share_of_atoms": 0.6, "formation_energy_eV_per_atom": -1.533, "structure_is_from": "Alexandria"}, {"formula": "GdBi", "space_group": "Fm-3m", "share_of_atoms": 0.4, "formation_energy_eV_per_atom": -1.101, "structure_is_from": "the Materials Project"}], "energy_above_that_mixture_meV_per_atom": 15}, "notes_on_the_results": {"notes": ["DFT reaches this structure both by itself and after a learned potential has taken the relaxation's first steps. No distortion of lower symmetry was looked for, except any that an order of spins or orbitals brings, so the crystal may be unstable against one.", "Through its 3 I, Gd shares corners with 6 Gd (Gd–I–Gd 87°). That count leaves out Bi.", "The strongest bonds, judged by their lengths, form layers, and the shortest contact between those is I–I at 4.24 Å.", "The formation energy is relative to ferromagnetic hcp Gd, rhombohedral Bi and solid I₂.", "r²SCAN+rVV10 can choose the wrong magnetic order in a metal."]}, "run_times": {"relaxation_and_ground_state": ["The learned potential PET-OMat, first guess at the structure, which DFT may not use (5 atoms): 11 s on 4 vCPUs (Intel Xeon).", "Our DFT code, r²SCAN+rVV10 single point, 9 runs (spin-polarised): from 5 s (5 atoms, 50 k-points) to 30 s (10 atoms, 128 k-points, light settings) on 4 vCPUs, summing to 2.3 min.", "Our DFT code, r²SCAN+rVV10 single point, 2 runs (10 atoms, 128 k-points, spin-polarised, light settings): 5 to 8 s each on 16 vCPUs (AMD EPYC).", "Our DFT code, r²SCAN+rVV10 relaxation, 3 runs (5 atoms, spin-polarised): from 14 s (72 k-points, 6 steps) to 99 s (243 k-points, 5 steps) on 4 vCPUs, summing to 2.6 min.", "Our DFT code, r²SCAN+rVV10 relaxation (5 atoms, 605 k-points, spin-polarised, 4 steps): 25 s on 16 vCPUs (AMD EPYC).", "Our DFT code, r²SCAN+rVV10 relaxation (5 atoms, 605 k-points, spin-polarised, 5 steps): 5 s on one H100 GPU.", "Our DFT code, r²SCAN+rVV10 single point with band energies (5 atoms, 605 k-points, bands at 139 k-points, spin-polarised): 56 s on 4 vCPUs (AMD EPYC 9R45).", "Our DFT code, r²SCAN+rVV10 single point with density of states (5 atoms, 144 k-points, 1,152-point k-mesh for the density of states, spin-polarised): 64 s on 4 vCPUs (Intel Xeon Platinum 8488C).", "Our DFT code, r²SCAN+rVV10+SOC single point with density of states (5 atoms, 144 k-points, 1,152-point k-mesh for the density of states): 20 s on one H100 GPU.", "Together these used 38 vCPU-minutes and 24 s of an H100."]}}